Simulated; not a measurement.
{"formula": "SrNiGe2", "space_group": "Cmcm", "property": "Bader charges", "method": {"name": "r²SCAN, with Bader's analysis of the density", "program": "our DFT code", "known_error": "In our tests on over 100 crystals, our DFT code's and VASP's mean charges of an element differed by 0.01 e in the median, and by about 0.3 e at most, in perchlorates, where our DFT code's match a calculation with all the electrons."}, "notes": ["Sites are numbered by element in the order of the structure's list, and are given only where an element's atoms differ by 0.05 e or more.", "A Bader charge is not an oxidation state: in a salt it's usually smaller, and in an alloy it also counts how the atoms share the space.", "Our own script averages the atoms' charges, and gives any maximum of the density on a bond between two like atoms of a non-metal or metalloid to those atoms.", "Electrons between the atoms, as in an electride, count as an atom's unless the density has a maximum there."], "structure": {"cell": {"a": 4.402, "b": 17.166, "c": 4.179}, "sites": [["Sr", "4c", 0, 0.1077, 0.25], ["Ni", "4c", 0, 0.3178, 0.25], ["Ge", "4c", 0, 0.4565, 0.25], ["Ge", "4c", 0, 0.7492, 0.25]], "relaxed_in": "r²SCAN", "starting_structure": "a calculated one from the Materials Project"}, "values": {"mean_charges_e": {"Sr": 1.36, "Ni": -0.42, "Ge": -0.47}, "charges_of_unlike_sites_e": {"Ge1": -0.7, "Ge2": -0.23}, "mean_basin_volumes_Å3": {"Sr": 18.0, "Ni": 15.7, "Ge": 22.6}}, "ground_state": {"method": "r²SCAN", "program": "our DFT code", "energy_above_hull_meV_per_atom": 0, "magnetic_order": "none"}, "run_times": {"this_property": ["Our DFT code, r²SCAN single point with Bader charges (8 atoms, 576 k-points): 18 s on 4 vCPUs (AMD EPYC)."]}}